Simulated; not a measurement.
{"formula": "BaIn6Bi2", "space_group": "P4/mmm", "property": "plasma frequency and Fermi velocity", "method": {"name": "r²SCAN+rVV10", "program": "The DFT code and BoltzTraP2 26.3.1", "known_error": "In our tests on 28 metals, its plasma frequencies missed the measured ones by 13% in the median and were mostly too high, most of all in the magnets Fe and FeSn, at 1.7 and 2.6 times the measured."}, "notes": ["BoltzTraP2 interpolated the bands from 528 irreducible k-points. The sums over the Fermi surface are at 300 K, without spin–orbit coupling. The plasma frequency is Drude's, unscreened. All electrons are taken to have one mean free path λ, which isn't calculated. Correlations that make electrons heavier are left out."], "structure": {"cell": {"a": 4.703, "c": 12.351}, "sites": [["Ba", "1a", 0, 0, 0], ["In", "1b", 0, 0, 0.5], ["In", "1d", 0.5, 0.5, 0.5], ["In", "4i", 0, 0.5, 0.3079], ["Bi", "2h", 0.5, 0.5, 0.1287]], "relaxed_in": "r²SCAN+rVV10", "starting_structure": "a calculated one from the Alexandria database"}, "values": {"plasma_frequency_eV": 4.81, "rms_fermi_velocity_1e5_m_per_s": 7.7, "resistivity_times_mean_free_path_1e-16_ohm_m2": 18.2, "lowest_plasma_frequency_eV": 4.8, "highest_plasma_frequency_eV": 4.83, "resistivity_times_mean_free_path_along_best_axis_1e-16_ohm_m2": 17.4, "resistivity_times_mean_free_path_along_worst_axis_1e-16_ohm_m2": 18.7}, "ground_state": {"method": "r²SCAN+rVV10", "program": "dft", "energy_above_hull_meV_per_atom": 73, "magnetic_order": "none"}, "notes_on_the_results": {"notes": ["The plasma frequency is 4.80 eV in the ab plane and 4.83 along c, with a root mean square of 4.81. On their own k-mesh, these sums have 0.45 states per eV and atom at the Fermi level.", "The resistivity times λ is 18.7 × 10⁻¹⁶ Ω m² in the ab plane and 17.4 along c, with a harmonic mean of 18.2."]}, "run_times": {"this_property": ["r²SCAN+rVV10 single point with band energies, 7 runs (9 atoms, 196 k-points): from 10 s (bands at 320 k-points) to 29 s (bands at 528 k-points) on 16 vCPUs, summing to 1.7 min.", "BoltzTraP2, band interpolation and Boltzmann transport, 4 runs (9 atoms, 7 bands): from 6 s (40 irreducible k-points) to 9 s (90 irreducible k-points) on 4 vCPUs (AMD EPYC), summing to 31 s.", "Together these used 29 vCPU-minutes."]}}